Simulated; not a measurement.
{"formula": "LaAuAl", "space_group": "P-6m2", "property": "electric field gradients and quadrupole couplings", "method": {"name": "r²SCAN", "program": "dft", "known_error": "These runs use's own PAW data, which differ from the ground state's."}, "notes": ["The gradients are for atoms at rest. Vzz is the tensor's principal value of largest size. A coupling is the size of eQVzz/h, for the isotope's tabulated quadrupole moment Q (Stone, IAEA, INDC(NDS)-0833, 2021). A site's number counts its element's sites in the structure's order.", "Spin–orbit coupling is left out, which can move the gradients at and beside Au. In our tests it moved some heavy elements' by next to nothing, and Bi's in Bi₂Se₃ by over half."], "caution": "Some of these results are doubtful; see the notes after them.", "values": {"sites": {"La1": {"Vzz_1e21_V_per_m2": -7.8, "asymmetry": 0.0, "isotope": "139La", "quadrupole_coupling_size_MHz": 38.9, "highest_NQR_line_MHz": 8.33}, "La2": {"Vzz_1e21_V_per_m2": 1.72, "asymmetry": 0.0, "isotope": "139La", "quadrupole_coupling_size_MHz": 8.59, "highest_NQR_line_MHz": 1.84}, "Au": {"Vzz_1e21_V_per_m2": 55.2, "asymmetry": 0.0, "Vzz_axis": "along c", "isotope": "197Au", "quadrupole_coupling_size_MHz": 730, "highest_NQR_line_MHz": 365}, "Al": {"Vzz_1e21_V_per_m2": 2.81, "asymmetry": 0.0, "isotope": "27Al", "quadrupole_coupling_size_MHz": 9.95, "highest_NQR_line_MHz": 2.98}}}, "structure": {"cell": {"a": 4.64, "c": 7.763}, "sites": [["La", "1a", 0, 0, 0], ["La", "1b", 0, 0, 0.5], ["Au", "2h", "1/3", "2/3", 0.2449], ["Al", "2i", "2/3", "1/3", 0.2758]], "relaxed_in": "r²SCAN", "starting_structure": "a calculated one from the Alexandria database"}, "ground_state": {"method": "r²SCAN", "program": "dft", "energy_above_hull_meV_per_atom": 31, "magnetic_order": "none"}, "notes_on_the_results": {"notes": ["By Löwdin's projections in the DFT code, Au's d orbitals hold 9.56 electrons, and dxy + dx²−y² − (dxz + dyz)/2 − dz² is −0.06, with z along the axis of Vzz. These counts move charge from anions to cations, so they compare only between sites with like neighbours, and to about 0.03 electron. A positive imbalance makes Vzz more positive, but uneven p orbitals, which aren't counted, often outweigh it.", "The gradient at Au is less sure than the known error says. Those of linear gold(I) were 11 to 38% too small, and those of square-planar gold(III) up to 1.9 mm/s off, most of all where the measured one is near zero.", "At La1, La2 and Al, a coarser mesh of k-points may change the gradient by up to a quarter, or by 0.04 × 10²¹ V/m² where it is small.", "The remaining notes are on the crystal's structure and ground state.", "The crystal lies 31 meV per atom above another structure of this formula, one from OQMD in space group Imm2.", "Another structure of this formula, one from the Materials Project in space group Pnma, lies 9 meV per atom below the crystal."]}, "run_times": {"this_property": ["r²SCAN single point with electric field gradients (6 atoms, 3,300 k-points): 1.9 min on 4 vCPUs (Intel Xeon).", "r²SCAN single point with electric field gradients on a coarser k-mesh as a check (6 atoms, 1,568 k-points): 31 s on 4 vCPUs (Intel Xeon).", "r²SCAN single point (6 atoms, 847 k-points): 24 s on 4 vCPUs (Intel Xeon).", "Together these used 11 vCPU-minutes."]}}